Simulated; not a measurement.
{"formula": "CaZn3In", "space_group": "Cmme", "property": "optical response and colour of a metal", "method": {"name": "r²SCAN", "program": "dft", "known_error": "In our tests on 21 metals, its reflectance near 633 nm missed the measured one by 4 percentage points in the median, but by 19 to 28 in copper, TiN and AuAl₂, and in an earlier test by 38 in VN."}, "notes": ["The spectrum is that of independent particles, without local fields or spin–orbit coupling. The free electrons' damping isn't calculated, but taken as 0.1 eV. The transitions between bands are smeared by 0.1 eV, and their lifetimes, which would smooth peaks and dips, are left out.", "A reflectance is a flat surface's at normal incidence, and the colour is that of its mirror reflection in daylight. They and ε are means over polarisations. The film is free-standing and has that mean ε, and the sunlight is AM1.5G. The sphere is far smaller than the wavelength, and a value for a range is a mean over photon energy. The dip is the lowest clear local minimum from 390 to 750 nm, and its place is only rough.", "The lowest plasmon is taken as the first energy at which ε₁ rises through zero with an ε₂ under 2, or under 5 if that zero is sharp. The strongest peak of energy loss can lie far higher. Over 8 eV ε₁ often grazes zero, so the plasmon can be many eV wide, and another zero could have counted. Its energy hasn't been tested against measurement."], "structure": {"cell": {"a": 6.076, "b": 11.122, "c": 6.034}, "sites": [["Ca", "4g", 0, 0.25, 0.2552], ["Zn", "4a", 0.25, 0, 0], ["Zn", "8m", 0, 0.1404, 0.7774], ["In", "4b", 0.25, 0, 0.5]], "relaxed_in": "r²SCAN", "starting_structure": "a calculated one from the Alexandria database"}, "values": {"unscreened_plasma_energy_of_free_electrons_eV": 6.15, "least_unscreened_plasma_energy_over_polarisations_eV": 6.0, "polarisation_of_plasmon_and_onset": "none, as they are those of the mean ε", "lowest_plasmon_eV": 11.73, "interband_onset_eV": null, "reflectance_percent": {"450 nm": 50, "550 nm": 61, "633 nm": 62, "650 nm": 64}, "permittivity_at_633_nm": {"ε1": -7.6, "ε2": 14}, "dip_in_reflectance": {"wavelength_nm": 440, "reflectance_percent": 49}, "interband_ε2": {"0.5 eV": 68, "0.75 eV": 35, "1 eV": 22, "1.25 eV": 18, "1.5 eV": 20, "2 eV": 15, "3 eV": 14, "5 eV": 4.2}, "plasmonic_quality_−ε1/ε2_at_633_nm": 0.53, "colour_CIELAB": {"L*": 82, "a*": -3, "b*": 8, "C*": 8}, "sunlight_absorbed_by_an_opaque_piece_percent": 30, "daylight_through_a_10_nm_film_percent": 29, "width_of_hyperbolic_range_eV": 0.0, "absorption_of_a_small_sphere_in_water_um2_per_um3": {"400 to 700 nm": 20, "700 to 1350 nm": 4.3}, "mean_interband_ε2_from_800_to_2500_nm": 28}, "ground_state": {"method": "r²SCAN", "program": "dft", "energy_above_hull_meV_per_atom": 56, "magnetic_order": "none"}, "notes_on_the_results": {"notes": ["The free electrons' plasma energy is 6.15 eV (6.3 along a, 6.1 along b and 6.0 along c). With the transitions between bands, the lowest plasmon lies at 11.73 eV, where the mean ε₁ rises through zero and ε₂, with the free electrons' part, is 0.46.", "Up to 8 eV, the mean ε₂ of the transitions between bands has a local peak of 14 at 3.0 eV. It is already over 1 at 0.3 eV, the lowest energy that is looked at, so no onset is given. A clear window, in which it stays under 1 just above the plasmon, is looked for only where the plasmon lies under 5 eV.", "Between 0.5 and 5 eV, a small sphere of it in water absorbs with its most prominent peak at 2.76 eV, where its cross-section for each volume is 27 μm² per μm³ and ε is −3.6 + 9.8i for the polarisation that absorbs most. By 5 eV that cross-section has risen further, to 114. The sphere's plasmon needs ε₁ near −3.5 and a small ε₂."]}, "run_times": {"this_property": ["r²SCAN single point with independent-particle optics (10 atoms, 300 k-points, 130 bands, k·p interpolation between the k-points): 1.9 min on 4 vCPUs (AMD EPYC)."]}}